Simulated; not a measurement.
{"formula": "Cs2SnS2", "space_group": "P2_1/c", "property": "Bader charges", "method": {"name": "r²SCAN+rVV10, with Bader's analysis of the density", "program": "our DFT code", "known_error": "In our tests on over 100 crystals, our DFT code's and VASP's mean charges of an element differed by 0.01 e in the median, and by about 0.3 e at most, in perchlorates, where our DFT code's match a calculation with all the electrons."}, "notes": ["Sites are numbered by element in the order of the structure's list, and are given only where an element's atoms differ by 0.05 e or more.", "A Bader charge is not an oxidation state: in a salt it's usually smaller, and in an alloy it also counts how the atoms share the space.", "Our own script averages the atoms' charges, and gives any maximum of the density on a bond between two like atoms of a non-metal or metalloid to those atoms.", "The values leave out spin–orbit coupling.", "The remaining notes are on the crystal's structure and ground state.", "The gap in r²SCAN+rVV10 is typically 20 to 30% too narrow, by our tests."], "structure": {"cell": {"a": 9.967, "b": 8.734, "c": 9.061, "beta": 110.79}, "sites": [["Cs", "4e", 0.0553, 0.2127, 0.0373], ["Cs", "4e", 0.3148, 0.6266, 0.9736], ["Sn", "4e", 0.3514, 0.1222, 0.9017], ["S", "4e", 0.1416, 0.544, 0.2562], ["S", "4e", 0.4393, 0.5167, 0.6683]], "relaxed_in": "r²SCAN+rVV10", "starting_structure": "a calculated one from the Alexandria database"}, "values": {"mean_charges_e": {"Cs": 0.78, "Sn": 0.81, "S": -1.19}, "charges_of_unlike_sites_e": {"S1": -1.26, "S2": -1.12}, "mean_basin_volumes_Å3": {"Cs": 39.2, "Sn": 31.2, "S": 37.2}}, "ground_state": {"method": "r²SCAN+rVV10", "program": "our DFT code", "energy_above_hull_meV_per_atom": 75, "magnetic_order": "none"}, "run_times": {"this_property": ["Our DFT code, r²SCAN+rVV10 single point with Bader charges (20 atoms, 60 k-points): 30 s on 16 vCPUs (Intel Xeon)."]}}